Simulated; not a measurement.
{"formula": "BaNbSbO6", "space_group": "P-31c", "property": "point defect", "of": {"defect": "Ti on Nb's site"}, "method": {"name": "r²SCAN supercell at one k-point, searched from several starting structures in PBEsol, relaxed in VASP, given its energies by single points in our DFT code, corrected for its size, and set against HSE06's band edges", "program": "VASP 6.6.1 for the supercells' structures, with our DFT code for their energies, our DFT code for the band edges and the permittivity, and pydefect 0.10.1 for the correction", "known_error": "Twenty-four acceptors' levels were 0.26 eV from measured ones on average, and mostly too deep, and localised holes were up to 0.8 eV too deep; formation energies were 0.5 eV off for Schottky and Frenkel pairs, nearly all in halides, and a like calculation of neutral oxygen vacancies was 0.8 eV off. All those tests but the oxygen vacancies' had VASP's energies for the supercells, and not our DFT code's. The cells weren't relaxed again in our DFT code, which would usually change the energies only slightly. A capture's relaxation and emission peak are more sensitive to that."}, "notes": ["Charges from +1 to −1 were calculated, in a supercell of 72 atoms whose images lie 10.7 Å apart. There, at one mean-value k-point, away from Γ, VASP relaxed eleven defect structures with PBEsol, and then, with r²SCAN, the best at each charge that the defect held. A relaxation stops, often at its first step in the second functional, once it is predicted to gain under 4 meV more in the first or 8 meV in the second, and that gain is counted. One that runs out of steps may have up to 50 meV left. The size correction (after Kumagai and Oba) uses a static permittivity of 12.2 to 15.5 by axis.", "Where Ti has a partly filled d or f shell, its levels are less sure, since r²SCAN misplaces such a shell.", "This Ti has no valence electron left to give once the defect's charge is −1, so at +1 the further holes are on the host's atoms. Only the nearest neighbours are listed, so longer bonds may be left out. In such a compound of Nb, HSE06's gap may be too wide as well as too narrow, and the levels' depths err with it. The edges' error also passes into the formation energies of charged states, and of those with a shallow or localised carrier.", "The remaining notes are on the crystal's structure and ground state.", "In a wide-gap oxide of Ti, V, Nb, Ta, Mo or W, the gap in r²SCAN is typically 0 to 15% below the measured edge of absorption, by our tests."], "caution": "Some of these results are doubtful; see the notes after them.", "structure": {"cell": {"a": 5.368, "c": 11.401}, "sites": [["Ba", "2b", 0, 0, 0], ["Nb", "2c", "1/3", "2/3", 0.25], ["Sb", "2d", "2/3", "1/3", 0.25], ["O", "12i", 0.0012, 0.393, 0.6523]], "relaxed_in": "r²SCAN", "starting_structure": "a calculated one from the Alexandria database"}, "values": {"host_band_gap_eV": 4.21, "stable_charges": [1, 0, -1], "transition_levels": [{"charges": "+1/0", "above_valence_band_eV": null, "below_conduction_band_eV": null}, {"charges": "0/-1", "above_valence_band_eV": 1.67, "below_conduction_band_eV": 2.54, "kind": "hole localised at the defect"}], "formation_energy_with_fermi_level_at_valence_band_top_eV": {"+1": null, "0": 1.29, "-1": 2.96}, "formation_energy_with_fermi_level_in_mid_gap_eV": 0.86, "growth_for_these_energies": {"favours_the_defect": "most", "chemical_potentials_from_elements_at_0_K_eV": {"Ti": -7.91, "Nb": -7.82}, "in_equilibrium_with": ["the phases into which the crystal would decompose, in its place", "O₂ gas at 1000 K and 1 bar", "solid BaNb₂O₆ from the Materials Project", "solid Ba₅Nb₄O₁₅ from the Materials Project", "solid Ba₄Ti₁₃O₃₀ from the Materials Project"]}, "unpaired_electrons": {"+1": null, "0": 1, "-1": 0}, "capture_of_a_carrier": {"charge_before": 0, "captures": "electron", "zero_phonon_line_eV": 2.54, "relaxation_energy_eV": 1.53, "mean_phonon_energy_meV": 61, "huang_rhys_factor": 25.2, "classical_barrier_to_nonradiative_capture_eV": 0.16, "emission_peak_if_radiative_eV": 1.01, "emission_width_at_300_K_eV": 0.79}}, "ground_state": {"method": "r²SCAN", "program": "our DFT code", "energy_above_hull_meV_per_atom": 47, "magnetic_order": "none"}, "notes_on_the_results": {"notes": ["Aligned by the mean electrostatic potential, HSE06's valence-band top lies 0.77 eV below r²SCAN's, and its conduction-band bottom 0.35 eV above r²SCAN's, whose gap is 3.08 eV with the supercell's settings. These values leave out spin–orbit coupling, which hardly changes the ground state's gap. Unless it is said below, a deep level stays put while those edges move, so its depth changes by that edge's shift.", "The formation energies and levels are from single points in our DFT code with r²SCAN, at the same k-point, on the structures that VASP relaxed: the perfect cell's and the defect's at charges of +1, 0 and −1, and also as the trapped hole distorts it. The elements' energies are our DFT code's too, as the chemical potentials are. The structures, the spins, the orbitals that decide which states count and the relaxation that follows a capture are VASP's. So are r²SCAN's own gap and band edges above, and the energy by which the perfect crystal traps a carrier, which therefore compares only roughly with the energies here.", "The level (+1/0) isn't settled, since if the localised hole comes out too deep, it comes out too near the valence band. At the level (0/−1) the hole is localised on a pair of O that were 2.52 Å apart. Its energy is taken from the orbital that it empties, in the distorted cell with that orbital filled, since r²SCAN would spread it out, and moves with the valence-band top from r²SCAN to HSE06.", "At a charge of −1, it has 6 O at 1.98 Å, where Nb had 6 O at 2.00 Å. At a charge of +1, it has 6 O at 1.86 to 2.05 Å, where Nb had 6 O at 2.00 Å, and lies 0.3 Å off the site, and two O have formed a bond of 1.56 Å. At a charge of 0 the defect has the localised hole. It is shared by two O, which close from 2.52 to 2.22 Å and hold 45% and 42% of its orbital.", "These energies put the crystal 47 meV per atom above its competing phases of other formulas, so it is taken as level with them, which narrows the chemical potentials' range or fixes them.", "At a charge of 0 the defect can capture an electron from the conduction-band bottom, which frees 2.54 eV. The atoms then move, by 3.3 amu^½ Å in mass-weighted distance, and give 1.53 eV to phonons, so the emission peaks at 1.01 eV. Of that relaxation, 0.37 eV is the correction for the cell's size, mostly for the ions' polarisation beyond it. The motion and its forces are only those within the cell. By the forces that set off that motion, the phonons' mean energy is 61 meV, and so the Huang–Rhys factor is 25. That makes the band 0.72 eV wide at half its height in the cold, and 0.79 eV at 300 K. The two states' parabolas cross 0.16 eV up, which is the classical barrier to capture without light. Any error in HSE06's gap passes into these energies. Stiff modes rule the phonons' mean energy, so the Huang–Rhys factor is a lower bound. This isn't the light of a transition within Ti's own d or f shells, which wasn't calculated. In our tests in GaN, this method's emission peaks were 0.15 to 0.9 eV too low.", "By this method a hole also traps itself in the perfect crystal, by 0.80 eV, so no more than the rest of its depth binds it to the defect.", "O₂ is taken as no richer than at 1000 K and 1 bar, and all else is at 0 K. With the Fermi level less than 1.25 eV below the conduction-band bottom its energy is below zero, so it would form until it had pushed the Fermi level back.", "With two or more holes, this defect may have a lower structure than the search found, since two O atoms can then bond, and not every pair was tried. So the values that this is likeliest to change aren't given, and the others are for the structures that were found."]}, "run_times": {"this_property": ["Our DFT code, r²SCAN single point (18 atoms, 48 k-points): 11 s on 4 vCPUs (AMD EPYC).", "Our DFT code, HSE06 single point (18 atoms, 32 k-points): 29 s on 16 vCPUs (AMD EPYC).", "Our DFT code, r²SCAN single point with band energies (18 atoms, 75 k-points, bands at 4 k-points): 9 s on 4 vCPUs (AMD EPYC).", "Our DFT code, r²SCAN DFPT Γ-point phonons, permittivity and Born charges with their ground state (18 atoms, 48 k-points, further k-points of its own for the field's response): 33 s on 16 vCPUs (AMD EPYC).", "pydefect, finite-size charge corrections, 18 runs: 2 to 4 s each on 4 vCPUs, summing to 46 s.", "Our DFT code, r²SCAN single point, 5 runs (72 atoms, 1 k-point): from 22 s to 1.8 min (spin-polarised) on 4 vCPUs (Intel Xeon), summing to 5.2 min.", "Our DFT code, r²SCAN single point with band energies (18 atoms, 75 k-points, bands at 14 k-points): 11 s on 4 vCPUs (Intel Xeon).", "Its runs, timed or not, include those on the perfect crystal, and any on an element, but not those behind its hull of competing phases."]}}